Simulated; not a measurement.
{"formula": "Y4Pt3Cu", "space_group": "Pm", "property": "orbital make-up of the electronic states", "method": {"name": "r²SCAN, with Löwdin's projections of the states", "program": "our DFT code", "known_error": "In our tests on 61 crystals, our DFT code and VASP agreed within 0.05 eV on a centre and 1 point on a share nine times in ten, but another choice of orbitals often changes a share by 10 to 60% of itself, and typically moves a centre by 0.1 eV, or by 0.3 for an early metal's d and 0.7 for a metal's p."}, "notes": ["Our DFT code projects the states on free atoms' orbitals, made orthogonal by Löwdin's method, and our own script averages over energy, so counts and shares are approximate.", "A shell's centre is the mean energy of the middle 80% of its filled states, over all its element's atoms, and its marks are the means around their 10% and 90% points. Its count includes its share of the bonds, so a formally empty shell has one too.", "Energies are from the Fermi level, and states are counted down to −12 eV, or −17 for Y 4d. A shell may have gaps between its marks, so its centre is a mean and needn't be a level. Weight in a distant band can pull a mark far out, and the centre too.", "Densities of states are of both spins, and are converged to about 5%, except beside narrow peaks and in dips. Those at the Fermi level are averaged over about 0.1 eV, so beside a steep edge they take in its tail.", "The rest of the states lies in shells that aren't named, such as most elements' outer s, or in no orbital, as between the atoms. Most metals' empty p shells aren't projected on, so their neighbours' counts and shares take in part of that weight.", "The d shell of Y is wide enough to take in part of the neighbours' states, so its weight in the filled states and at the Fermi level can be too high.", "These states are calculated without spin–orbit coupling, which would split Pt 5d."], "values": {"filled_shells": {"Y 4d": {"electrons_per_atom": 2.0, "centre_eV": -2.52, "lower_mark_eV": -4.8, "upper_mark_eV": -0.3}, "Pt 5d": {"electrons_per_atom": 9.0, "centre_eV": -3.52, "lower_mark_eV": -4.6, "upper_mark_eV": -2.4}, "Cu 3d": {"electrons_per_atom": 9.7, "centre_eV": -3.15, "lower_mark_eV": -4.0, "upper_mark_eV": -2.5}}, "states_at_the_fermi_level_per_eV_per_atom": 0.61, "mean_states_per_eV_per_atom_in_ranges_from_the_fermi_level": {"−1.5 to 0 eV": 0.42, "−0.3 to 0 eV": 0.61, "0 to 0.3 eV": 0.61, "0 to 1.5 eV": 0.69}, "shares_at_the_fermi_level_percent": {"Y 4d": 65, "Pt 5d": 7, "Cu 3d": 1, "the rest": 27}, "states_at_the_fermi_level_per_eV_per_atom_of_its_element": {"Y 4d": 0.79, "Pt 5d": 0.12, "Cu 3d": 0.064}}, "structure": {"cell": {"a": 5.54, "b": 4.479, "c": 7.09, "beta": 90.33}, "sites": [["Y", "1a", 0, 0, 0], ["Y", "1a", 0.225, 0, 0.4887], ["Y", "1b", 0.502, 0.5, 0.8615], ["Y", "1b", 0.7154, 0.5, 0.359], ["Pt", "1a", 0.514, 0, 0.1306], ["Pt", "1a", 0.7315, 0, 0.644], ["Pt", "1b", 0.2007, 0.5, 0.2214], ["Cu", "1b", 0.9941, 0.5, 0.7122]], "relaxed_in": "r²SCAN", "starting_structure": "a calculated one, made by putting other elements into a structure from the Materials Project or the Crystallography Open Database and relaxing it with the learned potential PET-OMat"}, "ground_state": {"method": "r²SCAN", "program": "our DFT code", "energy_above_hull_meV_per_atom": 0, "magnetic_order": "none"}, "notes_on_the_results": {"notes": ["Within 1.5 eV of the Fermi level the density of states, per eV and atom and averaged over about 0.1 eV, is highest (1.02) at +0.80 eV. Within 1.5 eV of the Fermi level it is lowest (0.055) at the lower end of that range."]}, "run_times": {"this_property": ["Our DFT code, r²SCAN single point with density of states (8 atoms, 280 k-points, 1,800-point k-mesh for the density of states): 77 s on 16 vCPUs (AMD EPYC)."]}}